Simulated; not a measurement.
{"material": "amorphous Ge₁₇In₆Ga₅Te₇₂", "family": "selector and phase-change alloys", "design": {"base": "Te", "second": "Ga", "second_percent": 5, "third": "In", "third_percent": 6, "fourth": "Ge", "fourth_percent": 17}, "nominal_atomic_percent": {"Ga": 5.0, "Ge": 17.0, "In": 6.0, "Te": 72.0}, "method": "One cell of this glass, which learned potentials quenched from the melt and DFT then relaxed. One cell's values scatter about the glass's. The melts were cooled under a load, which was chosen to bring six trial glasses near their measured densities. So fast a quench leaves more disorder than a real glass has, and the composition may really crystallise or unmix. VASP then calculated the cells in r²SCAN+rVV10 at one k-point, without spin. A cell counts as relaxed if no force is over 0.15 eV/Å. A learned potential proposes how the ions follow a strain or a field, and directions in which it slides are pinned. That can leave one cell's modulus a fifth too high. The moduli are Voigt's averages, an upper bound. Neighbours are counted within 0.4 Å of the sum of their covalent radii but not across four-membered rings, and their means are over the atoms. The mean bond length averages each kind of bond's median. The formation energy is from the elements' crystals and molecules, whose runs had their own cutoff and k-meshes, with no correction. The electrons' responses are plain r²SCAN's. The spectrum is of independent electrons on a finer mesh, with the empty bands raised by HSE06's shift. Tauc's line is fitted where α is 100,000 to 400,000 per cm. The index is at 1550 nm, from that spectrum alone. The index leaves out the defects' absorption, below the Tauc gap or under 0.25 eV in r²SCAN. A nearly gapless cell's index can be a fifth from the others'.", "check_against_measurements": {"summary": "Against measurements on chalcogenide films and glasses, this method's mean error, and its root-mean-square error in a change, were: density 3% low and 4% (32 cases, and 1 with no value); Young's modulus 14% low and 20% (32 cases); index 7% high and 11% (18 cases); dielectric constant κ 4% high and 24% (8 cases, and 2 with no value); Tauc gap 22% low and 29% (27 cases). Over amorphous materials of all sorts, they were 1% high and 2% for 50 bond lengths, and 1% high and 13% for 53 coordination numbers. Between like materials the Tauc gap did no better than predicting no change. There were too few cases to judge dielectric constant κ. No formation energy or thermal conductivity was compared.", "properties": {"density": {"bar": "met", "least_change_taken_as_resolved": "10%"}, "Young's modulus": {"bar": "missed, with an error in a change of 20%, against a bar of 13% and 44% for predicting no change", "least_change_taken_as_resolved": "22%"}, "refractive index": {"bar": "missed, with an error in a change of 11%, against a bar of 3.5% and 22% for predicting no change", "least_change_taken_as_resolved": "13%"}, "mean bond length": {"bar": "missed, with an error in a change of 2.7% among films, against a bar of 2% and 22% for predicting no change", "least_change_taken_as_resolved": "4%"}, "mean coordination number": {"bar": "missed, with an error in a change of 13% (15% among films), against a bar of 10% and 69% for predicting no change", "least_change_taken_as_resolved": "17%"}}, "failed": {"Tauc gap, between like materials": "an error in a change of 29%, against a bar of 9% and 24% for predicting no change"}}, "atoms_in_the_cell": {"Ga": 5, "Ge": 17, "In": 7, "Te": 73}, "density_g_per_cm3": 5.537, "youngs_modulus_gpa": 24.452, "mean_coordination": 2.765, "mean_bond_length_angstrom": 2.735, "formation_energy_ev_per_atom": -0.048, "bulk_modulus_gpa": 17.066, "shear_modulus_gpa": 9.694, "failures": [], "structure_from_the_learned_potential": {"cubic_cell_side_angstrom": 15.011, "positions_angstrom": {"Ga": [[13.141, 8.143, 6.359], [8.983, 13.874, 8.421], [1.268, 3.528, 9.923], [2.493, 14.503, 6.573], [10.412, 6.654, 4.663]], "Ge": [[0.348, 0.802, 3.642], [8.559, 9.93, 4.189], [7.758, 4.483, 12.026], [12.983, 9.474, 14.103], [11.314, 1.201, 14.218], [0.172, 6.477, 3.798], [8.385, 3.598, 4.8], [3.3, 5.506, 6.29], [7.17, 0.143, 14.937], [13.117, 12.75, 14.649], [1.518, 11.235, 13.95], [5.276, 5.0, 9.447], [8.059, 2.133, 13.579], [12.098, 2.929, 4.454], [14.829, 0.554, 9.604], [6.772, 7.607, 12.662], [2.562, 8.402, 2.107]], "In": [[6.03, 1.494, 7.246], [12.419, 5.957, 12.228], [3.339, 13.446, 3.22], [5.526, 12.706, 6.977], [14.648, 9.825, 10.173], [3.683, 5.839, 0.178], [11.302, 2.063, 10.636]], "Te": [[11.447, 7.454, 14.368], [3.02, 12.021, 5.765], [6.486, 11.287, 9.239], [7.395, 2.687, 9.377], [14.991, 2.361, 1.568], [8.931, 8.254, 6.142], [1.806, 1.26, 11.121], [7.64, 14.454, 6.184], [3.023, 3.484, 7.938], [0.379, 13.371, 2.783], [5.738, 1.497, 11.411], [3.301, 7.223, 9.91], [8.221, 9.753, 12.427], [5.068, 8.777, 7.318], [1.784, 11.676, 9.811], [11.664, 4.83, 6.322], [6.392, 3.311, 0.968], [11.852, 14.5, 1.087], [3.252, 10.633, 0.984], [7.353, 6.754, 10.272], [6.616, 11.621, 13.686], [5.82, 6.222, 6.419], [8.815, 8.882, 1.793], [10.41, 4.68, 10.758], [2.143, 7.714, 7.249], [9.752, 0.291, 12.311], [11.512, 11.409, 13.054], [8.652, 12.938, 0.015], [6.162, 9.206, 1.01], [13.164, 13.973, 10.896], [0.059, 13.516, 13.065], [5.815, 3.167, 4.977], [9.237, 11.266, 7.991], [14.246, 4.315, 13.619], [3.363, 11.147, 11.979], [14.713, 5.997, 6.512], [9.675, 12.323, 4.027], [8.753, 5.473, 3.061], [12.285, 12.11, 4.578], [13.22, 4.301, 2.516], [13.649, 1.173, 5.551], [13.451, 1.81, 12.751], [7.409, 13.64, 10.524], [4.199, 7.699, 13.111], [4.143, 14.851, 8.514], [9.911, 1.573, 4.17], [4.847, 14.465, 13.834], [6.059, 10.636, 4.674], [2.634, 14.395, 0.59], [6.064, 12.768, 2.761], [9.008, 4.364, 7.226], [12.127, 11.876, 7.415], [11.13, 0.375, 8.356], [0.16, 14.021, 7.538], [14.488, 10.275, 7.062], [7.935, 5.977, 14.28], [11.827, 10.094, 10.325], [3.658, 3.115, 0.639], [6.608, 0.805, 2.368], [2.521, 4.954, 3.921], [0.295, 9.046, 12.914], [11.53, 7.813, 8.483], [12.354, 8.147, 3.84], [13.732, 10.78, 1.235], [10.05, 3.131, 0.263], [4.872, 7.084, 2.524], [2.835, 1.096, 4.517], [1.3, 9.02, 4.242], [13.943, 6.827, 9.937], [1.033, 6.787, 0.751], [13.889, 2.93, 8.962], [4.783, 4.062, 12.037], [1.412, 5.672, 11.426]]}}, "structure_relaxed_by_dft": {"cubic_cell_side_angstrom": 15.196, "positions_angstrom": {"Ga": [[13.226, 8.431, 6.636], [9.265, 14.184, 8.274], [1.274, 3.583, 10.114], [2.744, 14.807, 6.6], [10.507, 6.843, 4.8]], "Ge": [[0.457, 0.917, 3.74], [8.733, 9.992, 4.134], [7.932, 4.453, 12.386], [13.098, 9.529, 14.398], [11.391, 1.201, 14.345], [0.256, 6.751, 4.028], [8.552, 3.712, 4.883], [3.345, 5.63, 6.521], [7.121, 0.019, 14.97], [13.07, 12.858, 14.73], [1.43, 11.345, 14.175], [5.308, 4.929, 9.6], [8.049, 1.968, 13.575], [12.292, 3.005, 4.532], [15.013, 0.608, 9.657], [6.812, 7.56, 12.995], [2.559, 8.6, 2.202]], "In": [[6.287, 1.496, 7.29], [12.534, 5.99, 12.523], [3.486, 13.711, 3.223], [5.741, 12.871, 6.951], [14.593, 9.801, 10.601], [3.602, 5.869, 0.375], [11.717, 2.059, 10.752]], "Te": [[11.673, 7.439, 14.759], [3.163, 12.298, 5.804], [6.802, 11.398, 9.08], [7.617, 2.641, 9.5], [15.025, 2.38, 1.67], [8.927, 8.423, 6.226], [1.732, 1.263, 11.273], [7.805, 14.664, 6.052], [2.997, 3.516, 8.09], [0.483, 13.699, 2.774], [5.852, 1.452, 11.502], [3.384, 7.226, 10.115], [7.934, 9.779, 12.317], [5.128, 8.769, 7.874], [1.647, 11.382, 9.95], [11.81, 4.99, 6.343], [6.253, 3.267, 0.867], [11.823, 14.632, 1.007], [3.306, 10.687, 0.903], [7.494, 6.549, 10.649], [6.498, 11.798, 13.547], [5.902, 6.343, 6.635], [8.944, 8.891, 1.737], [10.522, 4.599, 11.147], [2.211, 7.875, 7.458], [9.899, 0.358, 12.326], [11.411, 11.293, 13.359], [8.571, 12.998, 15.005], [6.287, 9.219, 0.948], [13.214, 14.165, 10.734], [14.962, 13.355, 12.944], [5.976, 3.316, 5.124], [10.04, 11.69, 7.704], [14.382, 4.287, 13.852], [3.244, 11.058, 12.179], [14.935, 6.344, 6.744], [9.86, 12.396, 3.92], [8.888, 5.63, 3.168], [12.506, 12.362, 4.216], [13.567, 4.459, 2.755], [13.904, 1.243, 5.645], [13.672, 1.772, 13.08], [7.786, 13.678, 10.372], [4.226, 7.444, 13.252], [4.394, 15.07, 8.573], [10.077, 1.702, 4.11], [4.788, 14.653, 13.844], [6.242, 10.769, 4.586], [2.678, 14.626, 0.592], [6.147, 12.835, 2.678], [9.237, 4.378, 7.328], [12.537, 12.695, 7.169], [11.232, 0.724, 8.211], [0.393, 14.34, 7.586], [14.518, 10.608, 7.344], [8.122, 5.953, 14.577], [11.747, 10.147, 10.673], [3.487, 3.12, 0.726], [6.664, 0.789, 2.221], [2.552, 5.16, 4.128], [0.226, 9.038, 13.282], [11.573, 7.912, 8.701], [12.469, 8.389, 4.108], [13.78, 11.01, 1.269], [9.94, 3.077, 0.128], [4.905, 7.24, 2.576], [3.021, 1.191, 4.496], [1.398, 9.29, 4.375], [13.967, 6.877, 10.133], [1.0, 6.878, 0.998], [14.077, 3.028, 9.064], [4.904, 3.96, 12.233], [1.348, 5.752, 11.578]]}}, "run_times": ["melt and quench on a learned NEP in LAMMPS, and an anneal on PET-MAD-S 1.6, 6 runs (98 to 102 atoms): 748 to 1,162 s each on 4 vCPUs (AMD EPYC).", "r²SCAN+rVV10 relaxation in VASP, 6 runs (98 to 102 atoms): 801 to 3,807 s each on 16 vCPUs (AMD EPYC, Intel Xeon).", "r²SCAN response to a field in VASP, 2 runs (98 atoms): 4,882 to 5,656 s each on 16 vCPUs (AMD EPYC).", "r²SCAN+rVV10 force constants in VASP, 2 runs (98 atoms): 696 to 934 s each on 16 vCPUs (AMD EPYC).", "r²SCAN+rVV10 elastic constants in VASP, 6 runs (98 to 102 atoms): 880 to 1,530 s each on 16 vCPUs (AMD EPYC, Intel Xeon).", "HSE06 levels in VASP, 4 runs (98 to 102 atoms): 176 to 241 s each on 16 vCPUs (AMD EPYC).", "r²SCAN optical spectrum in VASP, 4 runs (98 to 102 atoms): 545 to 875 s each on 16 vCPUs (AMD EPYC).", "r²SCAN response to a field in VASP, with no result, 2 runs: 118 to 10,289 s each on 16 vCPUs (AMD EPYC)."]}